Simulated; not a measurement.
{"formula": "Sb2Te3", "space_group": "R-3m", "property": "the electronic and static permittivities, Born charges and optical vibrations at Γ", "method": {"name": "the dielectric response, starting from the crystal as relaxed in r²SCAN0", "program": "our DFT code", "as_run": ["Our DFT code calculated the response to a field and the vibrations at Γ by perturbation theory in r²SCAN0, for the relaxed crystal. The force constants come from a coarser k-mesh than usual, and are corrected by the change that r²SCAN shows between the two."], "in_general": "Perturbation theory gives the electronic permittivity and, except in most magnets, the Born charges. Where it can't take the ground state's functional, another stands in. Harmonic vibrations give the ions' part. Against measurements, r²SCAN's electronic permittivity was typically 5% off (HSE06's 2%), at worst 31% high or 66% low, and the top frequency 3%. Across 120 crystals, r²SCAN's static permittivity was typically 4% off below 20, and 21% above. Our DFT code gives the electrons' response and force constants. A repeat uses VASP. Our own scripts take slopes where runs give only forces or Berry phases, impose symmetry and sum rules, find the modes, and apply Gonze and Lee's formulas."}, "notes": ["Our DFT code calculated the response to a field and the vibrations at Γ by perturbation theory in r²SCAN0, for the relaxed crystal. The force constants come from a coarser k-mesh than usual, and are corrected by the change that r²SCAN shows between the two."], "caution": "Some of these results are doubtful; see the notes after them.", "structure": {"cell": {"a": 4.263, "c": 32.312}, "sites": [["Sb", "6c", 0, 0, 0.3947], ["Te", "3a", 0, 0, 0], ["Te", "6c", 0, 0, 0.2202]], "relaxed_in": "r²SCAN0", "starting_structure": "a measured one from the Crystallography Open Database"}, "values": {"electronic_permittivity": null, "static_permittivity": null, "refractive_index": null, "birefringence": null, "lowest_optical_vibration_at_Γ_in_cm⁻¹": null, "highest_vibration_at_Γ_without_the_longitudinal_shift_in_cm⁻¹": null, "highest_vibration_at_Γ_with_the_longitudinal_shift_in_cm⁻¹": null}, "notes_on_the_results": {"notes": ["This tool's values are printed only as calculated, and are too unsure to count as results. The response to a field didn't converge with the k-points of our usual mesh, nor with those of a finer one.", "Electronic permittivity ε∞, with the ions held: 28.49 in the plane of a and b and 11.33 along c, with a mean of 22.77. Well below the gap and above the vibrations, the mean gives a refractive index of 4.772, and the birefringence is 1.972, with the lower index for a field along c.", "Born charges in e, as means over directions: Sb +7.07 (principal values +2.25, +9.49 and +9.49), Te1 −5.70 (principal values −7.06, −7.06 and −2.96), Te2 −4.23 (principal values −5.95, −5.95 and −0.77).", "Static permittivity, with the ions free and the cell held: 764 in the plane of a and b and 13.4 along c, with a mean of 513. Of the 491 that the ions add to the mean, 490 comes from the vibration at 31 cm⁻¹ (kinetic energy 60% Sb and 40% Te). The polar vibrations' mean frequency, weighted by what each adds and taken over inverse squares, is 31 cm⁻¹.", "Optical vibrations at Γ, without the longitudinal shift, in cm⁻¹: 31* (×2), 45 (×2), 69, 108* (×2), 115 (×2), 118*, 169*, 182. Those marked * are infrared-active. The lowest one's kinetic energy is 60% Sb and 40% Te, and the highest one's 64% Sb and 36% Te. With the field that a long polar wave brings, the polar vibrations reach 179 cm⁻¹ at most, so the highest frequency is still the 182 of one that isn't polar."], "on_the_method": {"caveats": ["This tool's values are printed only as calculated, and are too unsure to count as results."]}}, "run_times": {"this_calculation": ["Our DFT code, r²SCAN0 DFPT Γ-point phonons with their ground state (5 atoms, 100 k-points): 21 min on 32 vCPUs (Intel Xeon).", "Our DFT code, r²SCAN DFPT Γ-point phonons with their ground state, 2 runs (5 atoms): 74 s (100 k-points) and 4.4 min (338 k-points) on 16 vCPUs (Intel Xeon).", "Our DFT code, r²SCAN0 single point (5 atoms, 50 k-points): 15 s on 16 vCPUs (Intel Xeon).", "Our DFT code, r²SCAN0 DFPT permittivity and Born charges with their ground state (5 atoms, 50 k-points): 13 min on 16 vCPUs (Intel Xeon).", "Our DFT code, r²SCAN0 DFPT permittivity and Born charges with their ground state (5 atoms, 256 k-points): 15 min on 32 vCPUs (AMD EPYC).", "Our DFT code, r²SCAN DFPT permittivity and Born charges with their ground state (5 atoms, 50 k-points): 71 s on 4 vCPUs (Intel Xeon).", "Our DFT code, r²SCAN DFPT permittivity and Born charges with their ground state, 2 runs (5 atoms): 2.0 min (256 k-points) and 12 min (338 k-points, 2,704-point k-mesh for the field's response in a reduced basis, 9,464-point k-mesh for the sum of the electric susceptibility) on 16 vCPUs.", "Together these used 28 vCPU-hours."]}}